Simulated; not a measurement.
{"formula": "Cs2KFe(CN)6", "space_group": "P2_1/c", "property": "effective masses", "method": {"name": "r²SCAN without spin–orbit coupling or phonons, as the bare bands' conductivity masses, averaged over each edge's carriers at 300 K", "program": "The DFT code and BoltzTraP2 26.3.1", "known_error": "We have no test on magnets or on bands as narrow as its electrons' and holes', whose masses depend strongly on the functional, and whose real carriers often hop as small polarons."}, "notes": ["A carrier's mass is the harmonic mean over directions.", "The distance to the next band is the least at one k-point, among the states within 0.1 eV of the edge.", "A density-of-states mass is that of one band with both spins which would hold as many carriers.", "The moments are held in their order, which a real crystal may have lost at 300 K. Another order, even of nearly the same energy, can halve or double a heavy mass.", "Values are capped at 50 mₑ. A heavier mass is only rough, and the interpolation's noise can make it far too light.", "Coordinates of k are in the reciprocal axes of the conventional cell.", "The remaining notes are on the crystal's structure and ground state.", "r²SCAN can choose the wrong magnetic order, or give one to a crystal that really has none."], "caution": "Some of these results are doubtful; see the notes after them.", "values": {"electron_mass_mₑ": "over 50", "electron_masses_by_direction_mₑ": {"along b": "over 50", "at 6° from [10−1]": "over 50", "at 26° from the normal to the bc plane": "over 50"}, "electron_density_of_states_mass_mₑ": 15, "effective_density_of_conduction_states_at_300_K_per_cm3": 1.4e+21, "conduction_bottom_at": "zone-boundary point k = (0.5, 0.5, −0.5)", "distance_to_the_next_conduction_band_of_its_spin_eV": 0.0, "distance_to_the_conduction_bottom_of_the_other_spin_eV": 3.18, "hole_mass_mₑ": "over 50", "hole_masses_by_direction_mₑ": {"along b": 40, "at 14° from the normal to the bc plane": 49, "at 14° from c": "over 50"}, "hole_density_of_states_mass_mₑ": 14, "effective_density_of_valence_states_at_300_K_per_cm3": 1.3e+21, "valence_top_at": "zone-boundary point k = (0.5, 0.5, −0.5)", "distance_to_the_next_valence_band_of_its_spin_eV": 0.0, "distance_to_the_valence_top_of_the_other_spin_eV": 0.6}, "structure": {"cell": {"a": 7.738, "b": 8.145, "c": 13.325, "beta": 124.08}, "sites": [["Cs", "4e", 0.224, 0.0669, 0.7478], ["K", "2a", 0, 0, 0], ["Fe", "2d", 0.5, 0, 0.5], ["C", "4e", 0.2652, 0.1288, 0.4646], ["C", "4e", 0.3286, 0.6915, 0.9587], ["C", "4e", 0.411, 0.0284, 0.3352], ["N", "4e", 0.1212, 0.2069, 0.4417], ["N", "4e", 0.2228, 0.6928, 0.4315], ["N", "4e", 0.3581, 0.0474, 0.2351]], "relaxed_in": "r²SCAN", "starting_structure": "a measured one from the Crystallography Open Database"}, "ground_state": {"method": "r²SCAN", "program": "dft", "energy_above_hull_meV_per_atom": 93, "magnetic_order": "ferromagnetic", "kind_of_order_is_decided_in_this_method": false}, "notes_on_the_results": {"notes": ["Electrons, whose edge lies at the zone-boundary point k = (0.5, 0.5, −0.5): 50 mₑ along b, 87 at 6° from [10−1] and 260 at 26° from the normal to the bc plane, with a harmonic mean of 85. Their density-of-states mass, that of one band with both spins which would hold as many carriers as all their valleys do, is 14.8 mₑ. Two bands of one spin meet at the edge. The other spin's edge lies about 3.18 eV higher.", "Holes, whose edge lies at the zone-boundary point k = (0.5, 0.5, −0.5): 39.5 mₑ along b, 48.9 at 14° from the normal to the bc plane and 74 at 14° from c, with a harmonic mean of 51. Their density-of-states mass, that of one band with both spins which would hold as many carriers as all their valleys do, is 13.7 mₑ. Two bands of one spin meet at the edge. The other spin's edge lies about 0.60 eV lower.", "The gap of these bands, 0.97 eV, is well under HSE06's, 3.15, but HSE06 can overstate the gaps of such compounds, so either may be the nearer.", "A check of the slopes at some points suggests that the interpolation makes the holes about 11% too heavy.", "The remaining notes are on the crystal's structure and ground state.", "The magnetic order is undecided, since the lowest states are too close to rank with confidence. The spins lie 7.7 Å or more apart and hardly couple, so they would be paramagnetic at all but the lowest temperatures.", "Without a U, the gap in r²SCAN of a compound with moments on an open d shell can be several times too narrow."]}, "run_times": {"this_property": ["r²SCAN single point with band energies, 4 runs (32 atoms, 72 k-points, spin-polarised): from 61 s (bands at 32 k-points) to 2.6 min (bands at 320 k-points) on 16 vCPUs (AMD EPYC), summing to 7.0 min.", "BoltzTraP2, band interpolation and Boltzmann transport (32 atoms, 6 bands, 32 irreducible k-points): 4 s on 4 vCPUs (AMD EPYC).", "Together these used 1.9 vCPU-hours."]}}